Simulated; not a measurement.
{"formula": "CaSiO3", "space_group": "C2/c", "property": "vacancy", "of": {"defect": "Si vacancy", "site": ["Si", "4e", 0, 0.8407, 0.25], "charge": 0}, "method": {"name": "r²SCAN supercell, relaxed in a fixed cell", "program": "dft", "known_error": "In 25 pure metals the vacancy's energy was 0.3 eV from the measured one on average and up to 1.1 eV off, and five vacancies other than O's in compounds with a gap were 0.2 to 1.1 eV too low; no alloy or metallic compound was checked, and of magnetic compounds only two oxides, whose O vacancies were 0.3 and 0.9 eV too high."}, "notes": ["It is in a supercell of 90 atoms that repeats every 10.5 Å.", "In the compound the chemical potential of Si is at most its element's, and wherever it is lower, the vacancy costs less by as much.", "Only the neutral defect was calculated, though in a crystal with a gap a charged one may cost less.", "An element's sites are numbered in the order in which the structure lists them.", "The remaining notes are on the crystal's structure and ground state.", "A real form can lie above another if it is made at high pressure or temperature. DFT can also misrank two forms, as r²SCAN puts rutile above anatase, and hcp Co above bcc.", "The gap in r²SCAN is typically 20 to 30% too narrow, by our tests."], "caution": "Some of these results are doubtful; see the notes after them.", "values": {"formation_energy_with_its_atom_put_in_its_element_eV": 11.45, "the_same_with_no_atom_moved_eV": 15.47, "element_as": "Si (space group Fd-3m)", "change_of_net_moment_muB": 2.0}, "structure": {"cell": {"a": 11.806, "b": 6.846, "c": 10.513, "beta": 111.26}, "sites": [["Ca", "4c", 0.25, 0.25, 0], ["Ca", "8f", 0.0869, 0.2407, 0.499], ["Si", "4e", 0, 0.8407, 0.25], ["Si", "8f", 0.1281, 0.4528, 0.2447], ["O", "4e", 0, 0.3581, 0.25], ["O", "8f", 0.0499, 0.0558, 0.8948], ["O", "8f", 0.1116, 0.3061, 0.7477], ["O", "8f", 0.1277, 0.4043, 0.096], ["O", "8f", 0.2293, 0.3989, 0.3876]], "relaxed_in": "r²SCAN", "starting_structure": "a measured one from the Crystallography Open Database"}, "ground_state": {"method": "r²SCAN", "program": "dft", "energy_above_hull_meV_per_atom": 17, "magnetic_order": "none"}, "notes_on_the_results": {"notes": ["Of the sites that DFT relaxed, the cheapest is Si1.", "Relaxing moves the nearest atoms: 4 O by between 0.42 Å inwards and 0.22 Å outwards. That counts only the distance from the site, and the whole move is up to 2.04 Å. The distances that shorten by 0.4 Å or more, to under 3.6 Å, are 1 O–O from 2.84 to 1.20 Å, 2 Ca–O from 4.36 to 2.71 Å, 4 Ca–O from 4.54 to 3.26 Å, 2 O–O from 3.17 to 2.64 Å, 2 O–Si from 4.06 to 3.59 Å, 2 O–O from 5.31 to 3.40 Å and 2 more, which may include new bonds.", "The crystal's gap in r²SCAN is 5.45 eV, and the vacancy leaves 4.0 electrons in it, about 0.4 eV above the valence band, and 2.0 empty states in it, about 1.8 eV above the valence band. Further filled levels lie up to about 0.3 eV above the valence band.", "Many real oxides, nitrides and halides trap a hole on one or two anions beside a cation's vacancy, and a functional without exact exchange tends to spread it. So such a vacancy's empty levels may lie much deeper in the gap, and nothing here shows that it is a shallow acceptor.", "A learned potential (PET-OMat) gave DFT its first guesses. It also pushed the atoms around this vacancy to look for other minima, and the lowest that it reached in that way led DFT to the form that counts. Such a search can miss a still lower one. 18 further starting structures for DFT had a new bond or two between the vacancy's anions, or one anion moved into the empty site. Those gave no clearly lower form. Also relaxed: Si1 from a starting structure with an anion in the empty site, 0.82 eV higher (its largest move is O's 1.60 Å, its shortest new contact is O–O at 1.38 Å and its highest filled level lies about 1.4 eV above the valence band); Si2 from a pushed guess, 0.87 eV higher (its largest move is O's 1.72 Å, its shortest new contact is O–O at 1.38 Å and its highest filled level lies about 1.4 eV above the valence band); Si2 from a starting structure with an anion in the empty site, 1.12 eV higher (its largest move is O's 1.68 Å, its shortest new contact is O–O at 1.38 Å and its highest filled level lies about 1.5 eV above the valence band); Si1 from a starting structure with bonded anions, 2.01 eV higher; Si2 from a starting structure with bonded anions, 2.20 eV higher; Si2 from the undistorted crystal, 2.26 eV higher; Si2 from a starting structure with bonded anions, 2.38 eV higher; Si1 from a starting structure with bonded anions, 2.50 eV higher; Si1 from the undistorted crystal, 2.56 eV higher; Si2 from a starting structure with bonded anions, 2.57 eV higher; Si1 from a starting structure with bonded anions, 2.84 eV higher.", "The remaining notes are on the crystal's structure and ground state.", "The crystal lies 17 meV per atom above another structure of this formula, a measured one (COD 9005777) in space group P-1."]}, "run_times": {"this_property": ["The learned potential PET-OMat, relaxations of a supercell with a vacancy (89 atoms, 2 defect positions): 3.9 min on 16 vCPUs (AMD EPYC).", "r²SCAN relaxation in a fixed cell, 26 runs (5 k-points): from 34 s (89 atoms, 10 steps) to 79 s (89 atoms, spin-polarised, 11 steps) on 16 vCPUs (AMD EPYC), summing to 23 min.", "r²SCAN single point, 52 runs: from 8 s (30 atoms, 60 k-points) to 72 s (89 atoms, 20 k-points, spin-polarised) on 16 vCPUs (AMD EPYC), summing to 24 min.", "r²SCAN single point (30 atoms, 15 k-points): 10 s on 4 vCPUs (AMD EPYC).", "Together these used 14 vCPU-hours.", "Its runs, timed or not, include those on the perfect crystal, but not any shared ones behind its element's energy."]}}